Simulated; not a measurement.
{"formula": "Zr5Si3", "space_group": "P6_3/mcm", "property": "pair of antisites", "of": {"defect": "Si and Zr on each other's sites", "charge": 0}, "method": {"name": "r²SCAN supercell, relaxed in a fixed cell", "program": "dft", "known_error": "It wasn't checked against measurement; in seven tests a larger cell changed it by up to 0.34 eV, and may change it by more where the two atoms aren't neighbours or leave their sites."}, "notes": ["Two nearby atoms of unlike elements, from among Si and Zr, were exchanged in a supercell of 48 atoms that repeats every 9.7 Å, and all atoms were relaxed in the fixed cell.", "An element's sites are numbered in the order in which the structure lists them."], "structure": {"cell": {"a": 7.998, "c": 5.572}, "sites": [["Zr", "4d", "1/3", "2/3", 0], ["Zr", "6g", 0.2544, 0, 0.25], ["Si", "6g", 0.6114, 0, 0.25]], "relaxed_in": "r²SCAN", "starting_structure": "a measured one from the Crystallography Open Database"}, "values": {"energy_to_exchange_two_nearby_atoms_eV": 4.86}, "ground_state": {"method": "r²SCAN", "program": "dft", "energy_above_hull_meV_per_atom": 22, "magnetic_order": "none"}, "notes_on_the_results": {"notes": ["The cheapest pair that stays exchanged is Si–Zr1 (2.84 Å), whose exchange takes 4.86 eV.", "The mean distance to the atoms that were nearest to each site goes from 2.85 to 3.09 Å with Zr on Si's site (1 Si and 8 Zr, which end at 2.67 to 3.87 Å) and from 2.83 to 2.80 Å with Si on Zr1's site (3 Zr and 5 Si, which end at 2.49 to 3.60 Å). The distances that shorten by 0.4 Å or more, to under 3.6 Å, are 2 Si–Zr from 3.32 to 2.70 Å, 1 Si–Zr from 3.34 to 2.84 Å and 1 Si–Zr from 4.17 to 3.59 Å. Besides, 1 Si and 1 Zr move by 0.7 to 1.0 Å.", "A learned potential (PET-OMat) gave DFT its first guess, and found no other low minimum by pushing the atoms around this pair, leaving aside any in which it goes back. Si–Zr2 (2.99 Å) and Si–Zr2 (2.86 Å) don't count, since on relaxing one of the two atoms goes back to its own site. A further pair was relaxed only with that potential, which puts Si–Zr2 (2.73 Å) higher, though it can misrank them."]}, "run_times": {"this_property": ["The learned potential PET-OMat, relaxations of a supercell with an antisite pair (48 atoms, 4 defect positions): 38 s on 16 vCPUs (AMD EPYC).", "r²SCAN relaxation in a fixed cell, 4 runs (48 atoms, 3×3×3 k-mesh): from 48 s (4 steps) to 2.9 min (24 steps) on 16 vCPUs (AMD EPYC), summing to 7.0 min.", "r²SCAN single point, 8 runs: from 13 s (16 atoms, 588 k-points) to 2.7 min (48 atoms, 196 k-points) on 16 vCPUs (AMD EPYC), summing to 13 min.", "r²SCAN single point (16 atoms, 81 k-points): 9 s on 4 vCPUs (AMD EPYC).", "Together these used 5.6 vCPU-hours.", "Its runs, timed or not, include those on the perfect crystal."]}}